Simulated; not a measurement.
{"formula": "TaAl3", "space_group": "I4/mmm", "property": "relaxed structure and ground state", "method": {"name": "rev-vdW-DF2", "program": "VASP 6.6.1", "in_general": "The crystal is relaxed with density functional theory in VASP, a plane-wave PAW code, using rev-vdW-DF2, a nonlocal van der Waals functional, with spin. DFT starts from a learned potential's guess (PET-MAD or PET-OMat) where that lies near the starting structure, and from the starting structure too where the guess goes far. A few collinear magnetic orders are tried wherever a moment survives, and the relaxation keeps the starting symmetry unless such an order lowers it. All this is at 0 K, for perfectly ordered crystals, without zero-point energy, spin–orbit coupling or a Hubbard U. VASP gives the energies, forces and stresses, and our own optimiser moves the atoms and the cell, with the stress corrected for the finite cutoff."}, "structure": {"cell": {"a": 3.845, "c": 8.541}, "sites": [["Ta", "2a", 0, 0, 0], ["Al", "2b", 0, 0, 0.5], ["Al", "4d", 0, 0.5, 0.25]], "relaxed_in": "rev-vdW-DF2", "starting_structure": "a measured one from the Crystallography Open Database", "before_relaxation": {"space_group": "I4/mmm", "cell": {"a": 3.841, "c": 8.54}, "sites": [["Ta", "2a", 0, 0, 0], ["Al", "2b", 0, 0, 0.5], ["Al", "4d", 0, 0.5, 0.25]]}}, "values": {"volume_Å3_per_atom": 15.78, "density_g_per_cm3": 6.89, "formation_energy_eV_per_atom": -0.318, "band_gap_eV": 0.0, "magnetic_order": "none"}, "measured": ["Measured at an unlisted temperature: a = 3.841 Å and c = 8.540 Å (Condron et al., Inorganic Chemistry, 2003; COD 4312726). The relaxed volume is 0.2% larger."], "notes_on_the_results": {"notes": ["Relaxed TaAl₃: space group I4/mmm, 4 atoms in the primitive cell, 15.78 Å³ per atom, 6.89 g/cm³", "Neighbours: Ta has 12 Al (4 at 2.72 and 8 at 2.87 Å) [cuboctahedron]. Al1 has 4 Ta at 2.72 Å and 8 Al at 2.87 Å [cuboctahedron]. Al2 has 8 Al (4 at 2.72 and 4 at 2.87 Å) and 4 Ta at 2.87 Å [cuboctahedron]. The shortest Ta–Ta distance is 3.84 Å.", "Formation energy: −0.318 eV per atom, from bcc Ta (space group Im-3m) and fcc Al (space group Fm-3m).", "Magnetism: no moments survive from a start with parallel spins.", "Band gap (rev-vdW-DF2): none, as the valence and conduction bands overlap, by at least 0.47 eV. The density of states at the Fermi level, averaged over about 0.1 eV, is 0.17 per eV per atom."]}, "run_times": {"this_calculation": ["VASP, rev-vdW-DF2 single point (4 atoms, 75 k-points, spin-polarised, light settings): 14 s on 16 vCPUs (AMD EPYC).", "The learned potential PET-OMat, finite-difference Hessian to precondition DFT's relaxation, 2 runs (4 atoms): 7 to 8 s each on 4 vCPUs (Intel Xeon).", "VASP, rev-vdW-DF2 relaxation, 2 runs (4 atoms, 3 steps): 37 s (400 k-points) and 71 s (2,025 k-points) on 16 vCPUs (AMD EPYC).", "VASP, rev-vdW-DF2 single point with band energies (4 atoms, 800 k-points, bands at 760 k-points): 76 s on 16 vCPUs (AMD EPYC).", "Together these used 54 vCPU-minutes."]}}